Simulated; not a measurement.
{"formula": "Na2Yb(CO3)2F", "space_group": "C2/c", "property": "orbital make-up of the electronic states", "method": {"name": "r²SCAN, with Löwdin's projections of the states", "program": "our DFT code", "known_error": "In our tests on 61 crystals, our DFT code and VASP agreed within 0.05 eV on a centre and 1 point on a share nine times in ten, but another choice of orbitals often changes a share by 10 to 60% of itself, and typically moves a centre by 0.1 eV, or by 0.3 for an early metal's d and 0.7 for a metal's p."}, "notes": ["Our DFT code projects the states on free atoms' orbitals, made orthogonal by Löwdin's method, and our own script averages over energy, so counts and shares are approximate.", "A shell's centre is the mean energy of the middle 80% of its filled states, over all its element's atoms, and its marks are the means around their 10% and 90% points. Its count includes its share of the bonds, so a formally empty shell has one too.", "What a shell has below the lowest energy that is counted, as in the 2s bands of N, O and F, is left out, so its count can be short.", "Energies are from the valence-band top, and states are counted down to −12 eV. A shell may have gaps between its marks, so its centre is a mean and needn't be a level. Weight in a distant band can pull a mark far out, and the centre too.", "The shares of the highest filled and the lowest empty state are means over any states that are degenerate with them. Those within 0.3 eV can differ, since a flatter band nearby can outweigh that state.", "The rest of the states lies in shells that aren't named, such as most elements' outer s, or in no orbital, as between the atoms. Most metals' empty p shells aren't projected on, so their neighbours' counts and shares take in part of that weight.", "The d shell of Yb is wide enough to take in part of the neighbours' states, so its weight in the filled states can be too high.", "These states are calculated without spin–orbit coupling, which would split Yb 4f.", "The remaining notes are on the crystal's structure and ground state.", "r²SCAN binds trivalent Yb too weakly, by about 0.6 eV for each Yb atom beyond its usual error, and divalent YbCl₂ by 0.4, in our tests against measurement. It also puts Yb's filled 4f levels too high, which narrows the gap of a compound of divalent Yb or closes it.", "Beside the open 4f shell of trivalent Ce, Eu or Yb, the gap in r²SCAN usually opens at the 4f levels, and was 4 to 8 times too narrow in our tests on five oxides.", "r²SCAN can choose the wrong magnetic order, or give one to a crystal that really has none."], "caution": "The crystal's structure or ground state is in some doubt; see the notes after the results.", "values": {"filled_shells": {"Yb 5d": {"electrons_per_atom": 1.1, "centre_eV": -4.33, "lower_mark_eV": -7.4, "upper_mark_eV": -1.3}, "Yb 4f": {"electrons_per_atom": 13.1, "centre_eV": -1.49, "lower_mark_eV": -2.6, "upper_mark_eV": -0.5}, "C 2p": {"electrons_per_atom": 1.4, "centre_eV": -5.99, "lower_mark_eV": -6.7, "upper_mark_eV": -5.0}, "O 2p": {"electrons_per_atom": 4.8, "centre_eV": -3.12, "lower_mark_eV": -7.0, "upper_mark_eV": -0.7}, "F 2p": {"electrons_per_atom": 5.6, "centre_eV": -3.73, "lower_mark_eV": -4.3, "upper_mark_eV": -2.5}}, "shares_within_0.3_eV_of_the_valence_band_top_percent": {"O 2p": 85, "Yb 4f": 12, "Yb 5d": 2, "the rest": 1}, "shares_within_0.3_eV_of_the_conduction_band_bottom_percent": {"Yb 4f": 90, "O 2p": 8, "F 2p": 1, "the rest": 1}, "shares_of_the_highest_filled_state_percent": {"O 2p": 76, "Yb 4f": 20, "Yb 5d": 2, "F 2p": 1, "the rest": 1}, "shares_of_the_lowest_empty_state_percent": {"Yb 4f": 93, "O 2p": 6, "F 2p": 1, "the rest": 1}, "other_spins_edge_below_the_valence_band_top_eV": 0.09, "other_spins_edge_above_the_conduction_band_bottom_eV": 4.8, "top_and_bottom_have_opposite_spins": false}, "structure": {"cell": {"a": 17.313, "b": 6.052, "c": 11.199, "beta": 92.73}, "sites": [["Na", "8f", 0.1113, 0.0936, 0.3779], ["Na", "8f", 0.2543, 0.0951, 0.1367], ["Yb", "8f", 0.06, 0.3402, 0.6268], ["C", "8f", 0.0601, 0.2074, 0.1145], ["C", "8f", 0.2086, 0.4155, 0.5825], ["O", "8f", 0.0031, 0.3206, 0.0654], ["O", "8f", 0.0746, 0.0126, 0.0807], ["O", "8f", 0.1006, 0.3053, 0.1974], ["O", "8f", 0.154, 0.4176, 0.4978], ["O", "8f", 0.1949, 0.2989, 0.6761], ["O", "8f", 0.2307, 0.0279, 0.9273], ["F", "8f", 0.059, 0.2498, 0.8189]], "relaxed_in": "r²SCAN", "starting_structure": "a calculated one from the Materials Project"}, "ground_state": {"method": "r²SCAN", "program": "our DFT code", "energy_above_hull_meV_per_atom": 14, "magnetic_order": "ferromagnetic", "kind_of_order_is_decided_in_this_method": false}, "notes_on_the_results": {"notes": ["The remaining notes are on the crystal's structure and ground state.", "The magnetic order is undecided, since the lowest states are too close to rank with confidence."]}, "run_times": {"this_property": ["Our DFT code, r²SCAN single point with density of states (48 atoms, 75 k-points, 500-point k-mesh for the density of states, spin-polarised): 15 min on 16 vCPUs (Intel Xeon)."]}}